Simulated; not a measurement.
{"formula": "Cd2OS", "space_group": "I-42d", "property": "a calculation that gave no result", "of": {"calculation": "a search for hops corrected in HSE06", "settings": {"ion": "O", "by": "interstitial", "charge": 0, "directions": 1}}, "method": {"name": "a search for hops corrected in HSE06, for the crystal as relaxed in r²SCAN", "program": "dft"}, "notes": ["The remaining notes are on the crystal's structure and ground state.", "The gap of an oxide of Zn, Cd, In or tetravalent Sn in r²SCAN is often half the real one."], "structure": {"cell": {"a": 5.477, "c": 10.806}, "sites": [["Cd", "8d", 0.1973, 0.25, 0.125], ["O", "4a", 0, 0, 0], ["S", "4b", 0, 0, 0.5]], "relaxed_in": "r²SCAN", "starting_structure": "a calculated one from the Alexandria database"}, "ground_state": {"method": "r²SCAN", "program": "dft", "energy_above_hull_meV_per_atom": 72, "magnetic_order": "none"}, "notes_on_the_results": {"notes": ["No barrier is given for interstitial O in a neutral cell, since HSE06's saddle wasn't reached in 10 steps. The search ran in the learned potential PET-MAD, in a supercell of 64 atoms that repeats every 11.0 Å, with the crystal's lattice held. The supercell is neutral, but its interstitial may pass charge to the crystal's bands, and a real one may be charged. The lattice is r²SCAN's, and HSE06's own could give another barrier. r²SCAN by the DFT code ran first, and put the saddle that seems to limit the path at 1.37 eV above one form of the interstitial, which needn't be the lowest in r²SCAN, with no correction for the cell's size. That isn't HSE06's value. As the potential relaxes it in this supercell, without DFT, the interstitial can rest in several forms. Form A is at (0.28, 0.54, 0.03), with 1 S at 1.64 Å and 2 Cd at 2.19 to 2.42 Å. Form B, which is 1.22 eV higher, is at (0.53, 0.02, 0.68), with 2 Cd at 2.18 Å and 1 O at 1.46 Å. Form C, which is 1.27 eV higher, is a pair of O atoms 1.48 Å apart that share one O site. Energies are counted from the interstitial's lowest form, and the potential's values, in the same supercell, are in brackets. Those values, all of the potential's other figures below and the lengths of the hops come from structures that the potential relaxed and DFT didn't. The interstitial's hop calculated in HSE06 is one from form A to form B, of 3.34 Å, with its saddle at 2.65 eV (1.39). DFT's steps broke off before they had settled the saddle at 2.65 eV, so that energy is only the last step's, and is no result. The potential's own energies, on structures that it relaxed and DFT didn't, give 1.39 eV in this supercell. Taken as they stand, DFT's give a path in the ab plane at 2.65 eV. That figure comes from a run that broke down, so it is no result. The path also needs 1 other kind of hop, with a lower saddle, which only the potential calculated. As the potential relaxes it, form B has equivalent places 0.4 Å apart, which the search counts as one. No saddle was sought for the step between them, so if the path needs that step, the barrier may be higher. For such a defect a potential can be much farther from DFT than for a simple ion in a salt. In the supercell the potential has 1.39 eV for the saddle that limits its own easiest path, and on the same structures, with no atom moved, a second potential, PET-OMat, has 1.42 eV."]}, "run_times": {"this_calculation": ["HSE06 single point (8 atoms, 75 k-points): 16 s on 16 vCPUs (AMD EPYC).", "HSE06 single point, 12 runs (65 atoms, 9 k-points, spin-polarised): 4.2 to 6.5 min each on 32 vCPUs (AMD EPYC), summing to 60 min.", "r²SCAN single point (8 atoms, 75 k-points): 10 s on 4 vCPUs (Intel Xeon Platinum 8259CL).", "The learned potential PET-MAD, relaxations and nudged elastic bands for an interstitial's hops, then single points of the smaller cell in PET-OMat (65 atoms, at least 19 paths, minima and saddles relaxed again with 321 atoms): 4.2 h on 16 vCPUs (AMD EPYC).", "The learned potential PET-MAD, finite-difference Hessian to precondition DFT's steps, 2 runs (65 atoms): 61 to 62 s each on 4 vCPUs (AMD EPYC).", "r²SCAN single point, 8 runs (65 atoms, 9 k-points, spin-polarised): 37 to 67 s each on 16 vCPUs (AMD EPYC), summing to 6.9 min.", "Together these used 102 vCPU-hours."]}}